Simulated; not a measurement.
{"formula": "Ba6As3P", "space_group": "P2_1/c", "property": "orbital make-up of the electronic states", "method": {"name": "r²SCAN+rVV10, with Löwdin's projections of the states", "program": "our DFT code", "known_error": "In our tests on 61 crystals, our DFT code and VASP agreed within 0.05 eV on a centre and 1 point on a share nine times in ten, but another choice of orbitals often changes a share by 10 to 60% of itself, and typically moves a centre by 0.1 eV, or by 0.3 for an early metal's d and 0.7 for a metal's p."}, "notes": ["Our DFT code projects the states on free atoms' orbitals, made orthogonal by Löwdin's method, and our own script averages over energy, so counts and shares are approximate.", "A shell's centre is the mean energy of the middle 80% of its filled states, over all its element's atoms, and its marks are the means around their 10% and 90% points. Its count includes its share of the bonds, so a formally empty shell has one too.", "Energies are from the valence-band top, and states are counted down to −17 eV. A shell may have gaps between its marks, so its centre is a mean and needn't be a level. Weight in a distant band can pull a mark far out, and the centre too.", "The shares of the highest filled and the lowest empty state are means over any states that are degenerate with them. Those within 0.3 eV can differ, since a flatter band nearby can outweigh that state.", "The empty d shell of Ba is projected on for the shares, and not for the counts.", "The d shell of Ba is wide enough to take in part of the neighbours' states, so its weight in the filled states can be too high.", "These states are calculated without spin–orbit coupling, which would split Ba 5p."], "caution": "Some of these results are doubtful; see the notes after them.", "structure": {"cell": {"a": 8.101, "b": 8.629, "c": 13.994, "beta": 125.21}, "sites": [["Ba", "4e", 0.1012, 0.0836, 0.2528], ["Ba", "4e", 0.2619, 0.6833, 0.0746], ["Ba", "4e", 0.3931, 0.1871, 0.074], ["As", "2a", 0, 0, 0], ["As", "4e", 0.2775, 0.077, 0.7508], ["P", "2d", 0.5, 0, 0.5]], "relaxed_in": "r²SCAN+rVV10", "starting_structure": "a calculated one from the Alexandria database"}, "values": {"filled_shells": {"Ba 5p": {"electrons_per_atom": 6.0, "centre_eV": -13.08, "lower_mark_eV": -13.4, "upper_mark_eV": -12.7}, "As 4s": {"electrons_per_atom": 1.8, "centre_eV": -8.67, "lower_mark_eV": -9.7, "upper_mark_eV": -8.5}, "As 4p": {"electrons_per_atom": 4.9, "centre_eV": -0.71, "lower_mark_eV": -1.4, "upper_mark_eV": -0.3}, "P 3p": {"electrons_per_atom": 5.0, "centre_eV": -0.8, "lower_mark_eV": -1.9, "upper_mark_eV": -0.2}}, "shares_within_0.3_eV_of_the_valence_band_top_percent": {"As 4p": 55, "Ba 5d": 20, "P 3p": 19, "the rest": 5}, "shares_within_0.3_eV_of_the_conduction_band_bottom_percent": {"Ba 5d": 39, "As 4p": 8, "As 4s": 8, "P 3p": 1, "the rest": 44}, "shares_of_the_highest_filled_state_percent": {"As 4p": 48, "P 3p": 31, "Ba 5d": 13, "the rest": 7}, "shares_of_the_lowest_empty_state_percent": {"Ba 5d": 29, "As 4s": 11, "As 4p": 4, "the rest": 55}}, "ground_state": {"method": "r²SCAN+rVV10", "program": "our DFT code", "energy_above_hull_meV_per_atom": 61, "magnetic_order": "none"}, "notes_on_the_results": {"notes": ["The highest energy at which Ba 5p holds most of the states is −12.74 eV, and the next band begins 3.70 eV above that.", "The rest of the states lies in shells that aren't named, such as most elements' outer s, or in no orbital, as between the atoms. At the conduction-band bottom it is so large that the named shells are a poor description. Most metals' empty p shells aren't projected on, so their neighbours' counts and shares take in part of that weight.", "The remaining notes are on the crystal's structure and ground state.", "At its size, the gap in r²SCAN+rVV10 is typically 20 to 40% too narrow, by our tests, and can be under half the real one."]}, "run_times": {"this_property": ["Our DFT code, r²SCAN+rVV10 single point with density of states, 2 runs (20 atoms, 48 k-points, 245-point k-mesh for the density of states): 93 s to 1.7 min each on 16 vCPUs (AMD EPYC).", "Of these, the runs added for the analysis of the shells (methods run: r²SCAN+rVV10) used 27 vCPU-minutes.", "Of these, the runs added for the analysis of the band edges (methods run: r²SCAN+rVV10) used 25 vCPU-minutes.", "A calculation may also rest on runs that weren't added for it."]}}